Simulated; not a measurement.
{"property": "XPS core-level shifts at a defect", "host": "β-Si₃N₄", "formula": "Si3N4", "space_group": "P6_3/m", "defect": "Ir on a site of Si", "symbol": "Ir_Si(+1)", "charge": 1, "series": ["Core-level shifts of Ir in β-Si₃N₄", "Core-level shifts of the host's atoms around a guest on a site of Si in β-Si₃N₄"], "method": "Every value is calculated by DFT, and not measured, in the plane-wave PAW program VASP 6.6.1. The cell has 168 sites, on a lattice from r²SCAN in our DFT code, with one mean-value k-point, a cutoff of 410 eV and the PAW files Ir, N and Si_GW. The start is the lowest state of this charge in an earlier search of many sites, shapes and spins, in r²SCAN and HSE06. Its relaxation is in the meta-GGA r²SCAN, as a closed shell. That state's bonds, charges and core levels are used to choose at most three atoms, within 5.5 Å of the defect. On that structure, r²SCAN, the screened hybrid HSE06 and the GGA PBEsol give each one's binding energy as the difference of two total energies (ΔSCF), without and with a whole core hole. Its electron leaves the cell, the valence electrons relax, and the atoms and the other core electrons are held. The hole has no spin, and there is no spin–orbit coupling. Such an energy holds a constant of the PAW file, so only its shift is given, from a reference in the same supercell. Our own code aligns each cell with the perfect one by its far atoms' core levels, and takes out the potential of a charged defect's images, as Kumagai and Oba's point charges (Phys. Rev. B 89, 195205) in the crystal's calculated static permittivity. Bader charges are from critic2, with the smooth valence density summed in the whole density's basins, so they can differ from all-electron ones. The warm-ups start from neutral atoms' density, which in a charged cell draws a harmless warning from VASP's mixer (BRMIX).", "definitions": "A positive shift is to a higher binding energy. It's that between two peaks of one sample, with one Fermi level, in the limit of few defects. A defect that moves the Fermi level also moves all the peaks together, which isn't counted. A charged defect's own potential is counted, with no screening by free carriers or by a nearby defect of the other sign. The initial-state part is from the Kohn–Sham core level in the ground state, and the screening part is the rest, which is negative where the electrons screen the hole better than at the reference. The final state is the one that an SCF with a closed shell reached, and there are no satellites, widths or intensities. Few atoms lie beside a dilute defect, so a shift doesn't show that its peak could be seen. A small v is a vacancy.", "lab_check": "This method missed its lab check, whose mark was a mean miss of 25%. On 36 shifts of a host's atom with one or two known bonds changed, r²SCAN's mean miss was 0.63 eV, or 56% of the measured shifts' mean size (59% in HSE06 and 52% in PBEsol). Of the 34 that were measured at 0.3 eV or more, it gave 33 the right sign and 1 almost no shift, but it gave the smaller shift of Si–H in silicon the wrong sign. All are lines of O, C, Si, Ge or As, so no metal's line was checked, and none was measured at a lone defect in a bulk crystal. They are of the same bond at a surface, at an interface or in a film, where its strain, screening and charge differ. Our shift was too large in 13 of the 14 where our defect was charged (mostly O–H), and too small in 15 of the 22 where it was neutral. On 6 shifts between two forms of a guest, mostly in heavily doped or implanted samples, r²SCAN's mean miss was 2.55 eV (89%), with every sign right. Most of that miss is from two shifts in SiO₂ between forms of opposite charge, which it made about 2.5 times too large.", "known_error": "In our tests in r²SCAN, a cell about twice as large moved 35 shifts at 16 charged defects by a mean 0.02 eV (1.5% of their mean size) and at most 0.08, and 12 shifts at 6 neutral ones by a mean 0.04 eV (6%) and at most 0.15, at a deep defect in silicon. A cutoff of 600 eV with harder PAW files for the light elements moved 20 shifts by a mean 0.01 eV (0.7%). Like atoms' core levels in the perfect cells differ by up to 0.04 eV, and mostly by under 0.01, so a shift of under 0.1 eV means little. Searching 47 defects again, with three times the random moves, found a state that was over 0.1 eV lower at 5 of their 154 stable charges (3%), all in oxides.", "notes": ["Ir's PAW file holds its 5s and 5p shells frozen. It wasn't tested, but in our tests on gas molecules such files made W's and Pt's 4f shifts 31 and 4% larger than all-electron ΔSCF's in PySCF.", "In our tests on a few gas molecules, the frozen core of this PAW file for Si made Si 2p shifts about 10% larger than all-electron ΔSCF's in PySCF with bonds to F or Cl, and about 20% with bonds to O."], "lines": [{"line": "Ir 4f", "atom": "Ir1", "which": "the defect's own Ir", "neighbours_in_r²SCAN": "4 N at 1.84 to 1.98 Å", "Bader_charge_in_r²SCAN_e": 1.33, "against": "the line of Ir_i(-3) in the same crystal", "note": "With the hole the lowest empty level lies only 0.17 eV in r²SCAN and 0.14 eV in PBEsol above the highest filled one, at this k-point, and the far atoms feel only part of the charge that they do of a hole in the perfect crystal (68% in PBEsol). So some charge may have fallen towards that hole, or another final state may lie close by, and this shift is less sure.", "shift_eV": {"r²SCAN": 7.25, "HSE06": 7.99, "PBEsol": 6.7}, "agreement_between_methods": "The three methods agree on the sign. They span 1.29 eV, or 18% of their mean size.", "parts_in_r²SCAN_eV": {"initial_state": 7.49, "screening": -0.24}, "alignment_and_images_included_in_r²SCAN_eV": 1.55, "reference_sites_in_r²SCAN": [{"neighbours": "4 Si at 2.33 to 2.44 Å and 7 N at 2.63 to 2.96 Å", "Bader_charge_e": -1.68}]}, {"line": "N 1s", "atom": "N2", "which": "the N whose bonds the defect changes most, or one of several such, which is on or near a site of its own, 1.8 Å from the nearest part of the defect", "neighbours_in_r²SCAN": "2 Si at 1.74 to 1.76 Å and 1 Ir at 1.84 Å", "Bader_charge_in_r²SCAN_e": -1.64, "against": "the line of N on the same kind of site in the perfect crystal", "shift_eV": {"r²SCAN": 1.28, "HSE06": 1.42, "PBEsol": 1.25}, "shift_from_the_mean_line_of_all_its_sites_eV": {"r²SCAN": 0.98, "HSE06": 1.12, "PBEsol": 0.96}, "agreement_between_methods": "The three methods agree on the sign. They span 0.17 eV, or 13% of their mean size.", "parts_in_r²SCAN_eV": {"initial_state": 2.27, "screening": -0.99}, "alignment_and_images_included_in_r²SCAN_eV": 0.44, "reference_sites_in_r²SCAN": [{"share": 0.75, "neighbours": "3 Si at 1.73 to 1.74 Å", "Bader_charge_e": -2.31, "shift_from_the_mean_eV": 0.1}, {"is_this_atom's": true, "share": 0.25, "neighbours": "3 Si at 1.73 Å", "Bader_charge_e": -2.31, "shift_from_the_mean_eV": -0.3}]}, {"line": "Si 2p", "atom": "Si7", "which": "of the Si at and around the defect, the one with the largest initial-state shift, which is on or near a site of its own, 2.9 Å from the nearest part of the defect", "neighbours_in_r²SCAN": "4 N at 1.70 to 1.76 Å", "Bader_charge_in_r²SCAN_e": 3.08, "against": "the line of Si in the perfect crystal", "shift_eV": {"r²SCAN": 0.67, "HSE06": 0.71, "PBEsol": 0.65}, "agreement_between_methods": "The three methods agree on the sign. They span 0.06 eV, or 9% of their mean size.", "parts_in_r²SCAN_eV": {"initial_state": 0.76, "screening": -0.09}, "alignment_and_images_included_in_r²SCAN_eV": 0.43, "reference_sites_in_r²SCAN": [{"neighbours": "4 N at 1.73 to 1.74 Å", "Bader_charge_e": 3.08}]}], "structure_in_r²SCAN": {"shape": "One Ir lies on a 4-fold site of Si, with 4 N at 1.84 to 1.98 Å.", "largest_force_eV_per_Å": 0.02, "triplet_above_the_closed_shell_at_this_structure_and_k_point_eV": 1.07, "nearest_and_most_shifted_atoms": {"columns": "atom, x, y and z (Å from the defect's middle), Bader charge (e), and initial-state shift (eV; Ir 4f, N 1s and Si 2p) from its own site in the perfect crystal, or for one of the defect's own atoms from its reference", "rows": ["Ir1 0.000 0.000 0.000 +1.33 +7.49", "N2 -0.442 -1.782 0.001 -1.64 +2.27", "N3 0.619 0.838 1.630 -1.79 +1.16", "N4 0.620 0.838 -1.629 -1.79 +1.16", "N5 -1.777 0.866 0.000 -1.79 +1.39", "N6 2.219 -1.405 0.002 -2.21 +1.56", "Si7 1.034 -2.703 0.004 +3.08 +0.76", "Si8 -0.235 0.214 -2.985 +3.09 +0.36", "Si9 -0.235 0.214 2.987 +3.09 +0.36", "Si10 2.074 1.760 1.482 +3.09 +0.40", "Si11 2.075 1.760 -1.482 +3.09 +0.41", "Si12 -2.129 -2.297 -0.002 +3.09 +0.63", "N13 -0.414 -1.516 -2.875 -2.31 +0.65", "N14 -0.413 -1.517 2.877 -2.31 +0.65", "Si15 -2.615 1.330 1.470 +3.08 +0.42", "Si16 -2.615 1.332 -1.470 +3.08 +0.42", "Si17 3.161 -1.014 -1.469 +3.08 +0.69", "Si18 3.161 -1.014 1.473 +3.08 +0.69"]}, "references": {"Ir_i(-3)": "One Ir lies between the sites, with 4 Si at 2.33 to 2.44 Å and 7 N at 2.63 to 2.96 Å. Of the host's other atoms, these have drawn together: Si–N from 3.11 to 1.95 Å."}, "primitive_cell_Å": ["0.0000 0.0000 -2.9061", "3.8027 -6.5865 0.0000", "-7.6055 0.0000 0.0000"], "supercell_matrix": [[0, 2, 1], [0, 1, -1], [-4, -1, 0]], "nearest_image_Å": 13.2}, "run_times": ["r²SCAN relaxation in VASP, with core levels and a triplet's single point, 2 runs (168 to 169 atoms): 832 to 1,375 s each on 16 vCPUs (AMD EPYC).", "r²SCAN relaxation of the perfect cell in VASP, with core levels and Bader charges (168 atoms): 447 s on 16 vCPUs (AMD EPYC).", "r²SCAN single point in VASP, and its Bader charges in critic2, 3 runs (168 to 169 atoms): 242 to 304 s each on 16 vCPUs (AMD EPYC).", "r²SCAN single points without a core hole and with each, in VASP, from a semilocal warm-up, 4 runs (168 to 169 atoms): 382 to 740 s each on 16 vCPUs (AMD EPYC, Intel Xeon).", "HSE06 single point without a core hole, in VASP, from a semilocal warm-up, 3 runs (168 to 169 atoms): 684 to 1,039 s each on 16 vCPUs (AMD EPYC, Intel Xeon).", "HSE06 single point with a core hole, in VASP, from a semilocal warm-up, 7 runs (168 to 169 atoms): 721 to 1,746 s each on 16 vCPUs (AMD EPYC, Intel Xeon).", "PBEsol single points without a core hole and with each, in VASP, from a semilocal warm-up, 4 runs (168 to 169 atoms): 148 to 941 s each on 16 vCPUs (AMD EPYC, Intel Xeon).", "PBEsol single point without a core hole, in VASP, from a semilocal warm-up (168 atoms): 168 s on 16 vCPUs (AMD EPYC)."]}